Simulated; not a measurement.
{"formula": "BiCuMo2O8", "space_group": "P1", "property": "band gap", "method": {"name": "HSE06, without phonons or spin–orbit coupling, but for the values that name the coupling", "program": "dft", "known_error": "In our tests on nine compounds of Cu with an early transition metal, HSE06 was usually too wide, by 0.3 eV on average, and in two such oxides of Ag it was within 0.25."}, "notes": ["HSE06's band edges were sought on its k-mesh, at points where the ground state's bands lie at or near their edges, and where its own levels pointed to a narrower gap. So a place that symmetry doesn't fix is usually taken from those bands, and is only rough.", "The change that spin–orbit coupling makes to the gap is from HSE06 made self-consistent with it.", "Coordinates of k are in the reciprocal axes of the conventional cell.", "The remaining notes are on the crystal's structure and ground state.", "r²SCAN binds monovalent Cu in oxides too weakly against divalent Cu and the metal, by about 0.1 eV for each Cu atom in our test against measurement. So it makes Cu₂O unstable against CuO and Cu, though the real one is stable."], "values": {"band_gap_eV": 1.8, "gap_type": "indirect", "valence_top_at": "zone-boundary point k = (0.5, −0.5, 0)", "conduction_bottom_at": "near k = (0.2, 0.45, −0.22)", "least_direct_gap_eV": 1.99, "least_direct_gap_at": "near k = (−0.29, 0.5, 0.14)", "band_gap_with_spin_orbit_eV": 1.66, "gap_type_with_spin_orbit": "indirect, but nearly direct", "least_direct_gap_with_spin_orbit_eV": 1.67}, "structure": {"cell": {"a": 4.985, "b": 6.056, "c": 6.143, "alpha": 110.06, "beta": 92.56, "gamma": 112.6}, "sites": [["Bi", "1a", 0, 0, 0], ["Cu", "1a", 0.4731, 0.9831, 0.4766], ["Mo", "1a", 0.2372, 0.4673, 0.6696], ["Mo", "1a", 0.7626, 0.5329, 0.3332], ["O", "1a", -0.0066, 0.2525, 0.7798], ["O", "1a", 0.0201, 0.753, 0.2311], ["O", "1a", 0.0374, 0.6939, 0.6668], ["O", "1a", 0.4496, 0.2918, 0.5222], ["O", "1a", 0.4982, 0.7246, 0.9261], ["O", "1a", 0.5091, 0.2792, 0.0737], ["O", "1a", 0.5495, 0.7091, 0.4764], ["O", "1a", 0.961, 0.3069, 0.3402]], "relaxed_in": "r²SCAN", "starting_structure": "a calculated one from the Alexandria database"}, "ground_state": {"method": "r²SCAN", "program": "dft", "energy_above_hull_meV_per_atom": 14, "band_gap_eV": 0.98, "band_gap_with_spin_orbit_eV": 0.88, "magnetic_order": "none"}, "run_times": {"this_property": ["HSE06 single point with band energies, 2 runs (12 atoms): 24 s (36 k-points, bands at 5 k-points) and 54 s (120 k-points, bands at 10 k-points) on 16 vCPUs (AMD EPYC).", "HSE06+SOC single point with band energies (12 atoms, 36 k-points, bands at 5 k-points): 3.5 min on 16 vCPUs (AMD EPYC).", "Together these used 76 vCPU-minutes."]}}